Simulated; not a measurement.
{"formula": "Tl2SrCrCl6", "space_group": "P-1", "property": "electric field gradients and quadrupole couplings", "method": {"name": "r²SCAN+U+rVV10 (U = 1 eV on Cr)", "program": "dft", "known_error": "In our tests on 74 crystals, none a known magnet or with a U, 83 quadrupole couplings lay typically 10% from the measured ones, but small ones can be far off, and in four salts with nearly degenerate d orbitals Fe's Mössbauer splittings were mostly 1.6 to 3 times too large."}, "notes": ["The gradients are for atoms at rest. Vzz is the tensor's principal value of largest size. A coupling is the size of eQVzz/h, for the isotope's tabulated quadrupole moment Q (Stone, IAEA, INDC(NDS)-0833, 2021). A site's number counts its element's sites in the structure's order.", "Spin–orbit coupling is left out, which can move the gradients at and beside Tl. In our tests it moved some heavy elements' by next to nothing, and Bi's in Bi₂Se₃ by over half.", "We haven't compared a gradient at Tl with measurement, so the known error doesn't cover it.", "The gradients are those of the magnetic state, whose order, uneven filling of the orbitals or slight distortion can give a site a gradient or an asymmetry that the structure's symmetry forbids. Where it makes a site's atoms differ, the largest is given. An NQR line leaves out the hyperfine field of that order, which would split it.", "The remaining notes are on the crystal's structure and ground state.", "In our tests on five chlorides and bromides, the gap in r²SCAN with a U was up to 1.5 eV too narrow.", "r²SCAN+U+rVV10 can choose the wrong magnetic order, or give one to a crystal that really has none."], "caution": "The crystal's structure or ground state is in some doubt; see the notes after the results.", "structure": {"cell": {"a": 7.102, "b": 7.12, "c": 7.392, "alpha": 118.49, "beta": 116.92, "gamma": 90.33}, "sites": [["Tl", "2i", 0.2702, 0.7372, 0.5003], ["Sr", "1a", 0, 0, 0], ["Cr", "1e", 0.5, 0.5, 0], ["Cl", "2i", 0.1826, 0.3252, 0.9611], ["Cl", "2i", 0.2827, 0.2909, 0.5041], ["Cl", "2i", 0.3506, 0.8053, 0.0144]], "relaxed_in": "r²SCAN+U+rVV10 (U = 1 eV on Cr)", "starting_structure": "a calculated one from the Alexandria database"}, "values": {"sites": {"Tl": {"Vzz_1e21_V_per_m2": 2.64, "asymmetry": 0.63}, "Sr": {"Vzz_1e21_V_per_m2": -2.36, "asymmetry": 0.45, "isotope": "87Sr", "quadrupole_coupling_size_MHz": 17.4, "highest_NQR_line_MHz": 2.85}, "Cr": {"Vzz_1e21_V_per_m2": -6.94, "asymmetry": 0.03, "isotope": "53Cr", "quadrupole_coupling_size_MHz": 25.2, "highest_NQR_line_MHz": 12.6}, "Cl1": {"Vzz_1e21_V_per_m2": 7.37, "asymmetry": 0.36, "Vzz_axis": "towards a neighbouring Cr", "isotope": "35Cl", "quadrupole_coupling_size_MHz": 14.6, "highest_NQR_line_MHz": 7.44}, "Cl2": {"Vzz_1e21_V_per_m2": 1.39, "asymmetry": 0.13, "Vzz_axis": "at 17° to its shortest bond (to Cr)", "isotope": "35Cl", "quadrupole_coupling_size_MHz": 2.75, "highest_NQR_line_MHz": 1.38}, "Cl3": {"Vzz_1e21_V_per_m2": 7.18, "asymmetry": 0.43, "Vzz_axis": "towards a neighbouring Cr", "isotope": "35Cl", "quadrupole_coupling_size_MHz": 14.2, "highest_NQR_line_MHz": 7.31}}}, "ground_state": {"method": "r²SCAN+U+rVV10", "program": "dft", "energy_above_hull_meV_per_atom": 52, "magnetic_order": "ferromagnetic", "kind_of_order_is_decided_in_this_method": false}, "notes_on_the_results": {"notes": ["By Löwdin's projections, Cl1's p orbital along the axis of Vzz holds 1.76 electrons, and the two across it 1.87 each on average; Cl2's p orbital along the axis of Vzz holds 1.84 electrons, and the two across it 1.84 each on average; Cl3's p orbital along the axis of Vzz holds 1.77 electrons, and the two across it 1.86 each on average. These counts move charge from anions to cations, so they compare only between sites with like neighbours, and to about 0.03 electron. In our tests an imbalance of under 0.2 electron followed the gradient poorly.", "The remaining notes are on the crystal's structure and ground state.", "The magnetic order is undecided, since the lowest states are too close to rank with confidence. The spins lie 7.1 Å or more apart and hardly couple, so they would be paramagnetic at all but the lowest temperatures.", "The electrons with a U may settle in several states, and this is the lowest that a search found in this cell."]}, "run_times": {"this_property": ["r²SCAN+U+rVV10 single point with electric field gradients (10 atoms, 180 k-points, spin-polarised): 57 s on 16 vCPUs (Intel Xeon).", "r²SCAN+U+rVV10 single point (10 atoms, 180 k-points, spin-polarised): 59 s on 16 vCPUs (Intel Xeon).", "Together these used 31 vCPU-minutes."]}}